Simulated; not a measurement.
{"formula": "Sn5Se4", "space_group": "P2_1/c", "property": "surface energy and band edges", "of": {"face": "(0 0 1)", "termination": "Sn, with Se at 0.54 Å beneath it as cut"}, "method": {"name": "r²SCAN+rVV10 on a slab, with HSE06 for the band edges that are marked so", "program": "dft", "known_error": "In our tests on ten faces, ionisation energies were on average 0.4 eV off in HSE06 and 0.8 in r²SCAN, and up to 1.1 and 1.7 too low (MgO), and seven faces' affinities 0.3 and 0.4 eV off on average, and up to 0.9 and 1.2; the surface energy is untested."}, "notes": ["The band edges are the crystal's own, and leave out the face's states in the gap.", "The cut breaks 9.0 Sn–Se (2.65 to 2.68 Å) bonds per nm², for the two new faces together.", "The slab is bare and stoichiometric. A learned potential (PET-OMat) chose its cut and starting positions, from which r²SCAN+rVV10 relaxed it, with its middle held. A reconstruction may have been missed.", "The values leave out spin–orbit coupling."], "caution": "Some of these results are doubtful; see the notes after them.", "structure": {"cell": {"a": 7.654, "b": 5.778, "c": 12.435, "beta": 109.32}, "sites": [["Sn", "2a", 0, 0, 0], ["Sn", "4e", 0.1825, 0.173, 0.7028], ["Sn", "4e", 0.3553, 0.7354, 1.0292], ["Se", "4e", 0.0967, 0.1333, 0.372], ["Se", "4e", 0.4298, 0.6148, 0.343]], "relaxed_in": "r²SCAN+rVV10", "starting_structure": "a calculated one from the Open Quantum Materials Database", "slab": {"atoms": 36, "thickness_A": 23.5, "surface_cell": {"a": 5.78, "b": 7.65, "gamma": 90.0}}}, "values": {"surface_energy_J_per_m2": 0.49, "ionisation_energy_eV": 4.84, "electron_affinity_eV": 4.64, "ionisation_energy_hse06_eV": 4.86, "electron_affinity_hse06_eV": 4.51, "gap_at_face_eV": 0.07, "filled_surface_states_above_valence_top_eV": 0.13, "tensile_surface_stress_averaged_over_directions_N_per_m": 0.0, "outer_atoms_move_out_from_slab_middle_A": {"Sn": -1.03}}, "ground_state": {"method": "r²SCAN+rVV10", "program": "dft", "energy_above_hull_meV_per_atom": 97, "magnetic_order": "none"}, "notes_on_the_results": {"notes": ["Relaxing forms new Sn–Se bonds of 2.88 Å in place of severed ones.", "It moves Sn atoms by up to 1.3 Å, so the values are of a face that has rearranged, and may no longer end as it was cut.", "The remaining notes are on the crystal's structure and ground state.", "The crystal's relaxation moved far from the starting structure.", "In r²SCAN+rVV10, a gap as narrow as this crystal's is often half the real one, or less."]}, "run_times": {"this_property": ["The learned potential PET-OMat, first guess at the structure, which DFT may not use (18 atoms): 8 s on 4 vCPUs (AMD EPYC).", "The learned potential PET-OMat, screening and relaxations of candidate slabs, 3 runs (at most 128 atoms): from 95 s (1 face) to 11 min (16 faces) on 16 vCPUs, summing to 15 min.", "r²SCAN+rVV10 relaxation in a fixed cell (36 atoms, 8 k-points, cell with vacuum, 11 steps): 3.1 min on 4 vCPUs (AMD EPYC 9R45).", "r²SCAN+rVV10 relaxation in a fixed cell, 6 runs (cell with vacuum): from 34 s (18 atoms, 12 k-points, 7 steps) to 3.1 min (54 atoms, 8 k-points, 8 steps) on 16 vCPUs, summing to 12 min.", "r²SCAN+rVV10 single point, 4 runs: from 23 s (18 atoms, 75 k-points) to 44 s (36 atoms, 15 k-points, cell with vacuum) on 4 vCPUs, summing to 2.1 min.", "r²SCAN+rVV10 single point, 9 runs: from 11 s (18 atoms, 60 k-points) to 2.6 min (54 atoms, 15 k-points, cell with vacuum) on 16 vCPUs, summing to 7.0 min.", "r²SCAN+rVV10 single point with band energies, 4 runs: from 10 s (18 atoms, 36 k-points, bands at 1 k-point) to 5.9 min (54 atoms, 15 k-points, bands at 22 k-points, cell with vacuum) on 16 vCPUs, summing to 8.2 min.", "HSE06 single point with band energies (18 atoms, 36 k-points, bands at 5 k-points): 62 s on 32 vCPUs (Intel Xeon).", "HSE06 single point with band energies, 2 runs (18 atoms, 36 k-points): 44 s (bands at 14 k-points) and 74 s (bands at 15 k-points) on 32 vCPUs.", "HSE06 single point, 2 runs (cell with vacuum): 55 s (18 atoms, 9 k-points) and 3.9 min (36 atoms, 6 k-points) on 16 vCPUs (Intel Xeon).", "Together these used 15 vCPU-hours.", "These runs were for 4 cuts of its faces together."]}}